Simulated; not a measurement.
{"formula": "Na3LiTl4Br8", "space_group": "R-3m", "property": "relaxed structure and formation energy", "method": {"name": "r²SCAN+rVV10", "program": "our DFT code"}, "notes": ["A learned potential took the relaxation's first steps, and DFT finished it. No distortion of lower symmetry was looked for, except any that an order of spins or orbitals brings, so the crystal may be unstable against one.", "The values with spin–orbit coupling rest on a further run, with no atom moved. All the others leave it out. In our tests on six compounds, our DFT code and VASP differed by 0.01 eV per atom on average in the coupling's effect on the formation energy.", "The hull is built from a list of measured and predicted phases of these elements, in the same method. Most of those were relaxed by a learned potential and then loosely by DFT, which in a few left the potential's cell as it was.", "Without spin–orbit coupling, which lowers free atoms of Tl, Pb, Bi and Po, the cohesive energy is too high.", "A label such as Tl1 counts that element's sites, in the structure's order.", "The formation energy is relative to bcc Na, bcc Li, hcp Tl and solid Br₂.", "Our list of phases has no other structure of this formula, so none was compared.", "Without spin–orbit coupling, the gap in r²SCAN+rVV10 of a halide of Tl or Pb is typically about 10% too narrow.", "With spin–orbit coupling a gap in r²SCAN+rVV10 is usually too narrow, so it needn't be nearer the real one than the gap without."], "caution": "Some of these results are doubtful; see the notes after them.", "structure": {"cell": {"a": 8.536, "c": 22.587}, "sites": [["Na", "9d", 0.5, 0, 0.5], ["Li", "3b", 0, 0, 0.5], ["Tl", "3a", 0, 0, 0], ["Tl", "9e", 0.5, 0, 0], ["Br", "6c", 0, 0, 0.2381], ["Br", "18h", 0.1622, 0.8378, 0.5699]], "relaxed_in": "r²SCAN+rVV10", "before_relaxation": {"source": "a calculated one from the Alexandria database", "space_group": "R-3m", "cell": {"a": 8.819, "c": 22.61}, "sites": [["Na", "9d", 0.5, 0, 0.5], ["Li", "3b", 0, 0, 0.5], ["Tl", "3a", 0, 0, 0], ["Tl", "9e", 0.5, 0, 0], ["Br", "6c", 0, 0, 0.2385], ["Br", "18h", 0.1618, 0.8382, 0.5703]]}}, "values": {"formation_energy_eV_per_atom": -1.332, "energy_above_hull_meV_per_atom": 37, "cohesive_energy_eV_per_atom": 2.97, "band_gap_eV": 2.76, "density_g_per_cm3": 5.36, "volume_Å3_per_atom": 29.69, "magnetic_order": "none", "formation_energy_with_spin_orbit_eV_per_atom": -1.288, "band_gap_with_spin_orbit_eV": 2.53, "dimensions_of_bonding": 3, "is_polar": false, "nearest_neighbours_Å": {"Li–Br": 2.87, "Na–Br": 2.94, "Tl–Br": 3.27}, "neighbours": {"Na": "6 Br (2 at 2.94 and 4 at 2.95 Å) [NaBr₆ octahedron, angles 84 to 96°]", "Li": "6 Br at 2.87 Å [LiBr₆ octahedron]", "Tl1": "6 Br at 3.34 Å [TlBr₆ octahedron, angles 82 to 98°]", "Tl2": "6 Br at 3.27 Å [TlBr₆ octahedron, angles 79 to 101°]", "Br1": "3 Na at 2.94 Å and 3 Tl at 3.27 Å", "Br2": "1 Li at 2.87 Å, 2 Na at 2.95 Å and 3 Tl (2 at 3.27 and 1 at 3.34 Å)"}, "lowest_mixture_of_other_formulas": [{"formula": "TlBr", "space_group": "Pm-3m", "share_of_atoms": 0.5, "formation_energy_eV_per_atom": -0.954, "structure_is_from": "the Materials Project"}, {"formula": "NaBr", "space_group": "Fm-3m", "share_of_atoms": 0.375, "formation_energy_eV_per_atom": -1.8, "structure_is_from": "the Materials Project"}, {"formula": "LiBr", "space_group": "Fm-3m", "share_of_atoms": 0.125, "formation_energy_eV_per_atom": -1.736, "structure_is_from": "the Materials Project"}], "energy_above_that_mixture_meV_per_atom": 37}, "notes_on_the_results": {"notes": ["Through its 6 Br, Na shares edges with 4 Na, 2 Li and 6 Tl, and corners with 6 Tl. Through its 6 Br, Li shares edges with 6 Na and 6 Tl, and corners with 6 Tl. Through its 6 Br, Tl1 shares edges with 6 Na and 6 Tl, and corners with 6 Li. Through its 6 Br, Tl2 shares edges with 4 Na, 2 Li and 6 Tl, and corners with 6 Na.", "No moments survive from a start with parallel spins.", "Whether the band gap is direct is left open, since the calculated cell is nearly 4 copies of a smaller one, whose bands it folds together."], "on_the_method": {"known_error": "On compounds with a large volume per atom in our tests, it missed measured formation enthalpies by 0.06 eV per atom and volumes by 1.7% on average. Its competing phases and elements may have used any of our builds. Put on one zero, their energies agreed within 0.13 meV per atom in nine of ten, but about one magnetic run in fifty ended in another state."}}, "run_times": {"relaxation_and_ground_state": ["The learned potential PET-MAD, first guess at the structure, which DFT may not use (16 atoms): 11 s on 4 vCPUs (Intel Xeon).", "Our DFT code, r²SCAN+rVV10 single point, 2 runs (16 atoms): 9 s (16 k-points) and 14 s (25 k-points, spin-polarised) on 4 vCPUs (Intel Xeon).", "Our DFT code, r²SCAN+rVV10 relaxation, 2 runs (16 atoms): 9 s (108 k-points, 2 steps) and 12 s (25 k-points, 6 steps) on 16 vCPUs (Intel Xeon).", "Our DFT code, r²SCAN+rVV10 single point with band energies, 2 runs (16 atoms, 25 k-points): 6 s (bands at 24 k-points) and 8 s (bands at 36 k-points) on 16 vCPUs (Intel Xeon).", "Our DFT code, r²SCAN+rVV10+SOC single point with band energies, 2 runs (16 atoms, 16 k-points): 5 s (with a search for the band edges over many further k-points) and 22 s (bands at 10 k-points) on 16 vCPUs.", "Together these used 19 vCPU-minutes."]}}